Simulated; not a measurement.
{"material": "amorphous La₅₉Al₃₁Hf₁₀ oxide", "family": "amorphous high-κ oxides", "design": {"base": "La", "second": "Hf", "second_percent": 10, "third": "Al", "third_percent": 31, "fourth": null, "fourth_percent": 0, "nitrogen": 0}, "nominal_atomic_percent": {"Al": 12.16, "Hf": 3.92, "La": 23.14, "O": 60.78}, "method": "One cell of this glass, which learned potentials quenched from the melt and DFT then relaxed. One cell's values scatter about the glass's. Springs kept the hot anions from pairing. So fast a quench leaves more disorder than a real glass has, and the composition may really crystallise or unmix. VASP then calculated the cells in r²SCAN+rVV10 at one k-point, without spin. A learned potential proposes how the ions follow a strain or a field, and directions in which it slides are pinned. That can leave one cell's modulus a fifth too high. The moduli are Voigt's averages, an upper bound. Neighbours are counted within 1.32 times the cation's usual distance to its three nearest anions, and their means are over the cations. The mean bond length averages each kind of bond's median. The formation energy is from the elements' crystals and molecules, with no correction. The electrons' responses are plain r²SCAN's. The spectrum is of independent electrons on a finer mesh, with the empty bands raised by HSE06's shift. Tauc's line is fitted where α is 30,000 to 200,000 per cm, and no gap is given where it ends well below the cells' lowest transitions. The index is at 633 nm, from ε∞ in a finite field, with that spectrum's dispersion.", "check_against_measurements": {"summary": "Against measurements on dense films and bulk glasses of oxides and oxynitrides, this method's mean error, and its root-mean-square error in a change, were: density 1% low and 5% (45 cases); Young's modulus 18% low and 21% (29 cases); index 1% high and 3% (34 cases); dielectric constant κ 3% low and 37% (76 cases); Tauc gap 13% low and 23% (31 cases, and 1 with no value). Over amorphous materials of all sorts, they were 1% high and 2% for 50 bond lengths, and 1% high and 13% for 53 coordination numbers. No formation energy or thermal conductivity was compared.", "properties": {"density": {"bar": "met", "least_change_taken_as_resolved": "12%"}, "Young's modulus": {"bar": "missed, with an error in a change of 21% (23% among films), against a bar of 11% and 64% for predicting no change", "least_change_taken_as_resolved": "26%"}, "refractive index": {"bar": "missed, with an error in a change of 4.1% among films, against a bar of 3.5% and 19% for predicting no change", "least_change_taken_as_resolved": "7%"}, "dielectric constant κ": {"bar": "missed, with an error in a change of 37% (45% among films), against a bar of 15% and 90% for predicting no change", "least_change_taken_as_resolved": "57%"}, "Tauc gap": {"bar": "missed, with an error in a change of 23%, against a bar of 9% and 39% for predicting no change", "least_change_taken_as_resolved": "26%"}, "mean bond length": {"bar": "missed, with an error in a change of 2.7% among films, against a bar of 2% and 22% for predicting no change", "least_change_taken_as_resolved": "4%"}, "mean coordination number": {"bar": "missed, with an error in a change of 13% (15% among films), against a bar of 10% and 69% for predicting no change", "least_change_taken_as_resolved": "17%"}}}, "known_limit": "In the comparison with measurements, five of nine films with much La or Zr had a calculated κ of 1.6 to 1.8 times the measured one, though two of LaLuO₃ had a third too little. So a rise in κ that comes from adding either may not be real.", "atoms_in_the_cell": {"Al": 13, "Hf": 4, "La": 23, "O": 62}, "density_g_per_cm3": 5.657, "youngs_modulus_gpa": 81.709, "mean_coordination": 5.7, "mean_bond_length_angstrom": 2.277, "formation_energy_ev_per_atom": -3.586, "static_dielectric_constant": 18.851, "refractive_index": 1.942, "tauc_gap_ev": 5.451, "bulk_modulus_gpa": 79.031, "shear_modulus_gpa": 30.771, "electronic_dielectric_constant": 3.672, "hse06_gap_between_levels_at_gamma_ev": 5.2, "failures": [], "structure_from_the_learned_potential": {"cubic_cell_side_angstrom": 11.551, "positions_angstrom": {"Al": [[5.508, 7.041, 8.486], [6.724, 10.211, 5.247], [11.126, 10.396, 9.26], [3.798, 10.59, 6.104], [5.167, 9.778, 8.928], [6.755, 7.605, 3.749], [10.64, 6.876, 5.594], [8.894, 0.106, 7.232], [6.559, 3.635, 5.349], [10.048, 11.074, 0.428], [9.922, 8.131, 10.817], [8.289, 5.36, 7.34], [4.0, 3.19, 9.481]], "Hf": [[3.863, 6.49, 2.322], [6.436, 4.532, 2.419], [0.893, 1.786, 10.855], [9.49, 2.938, 9.1]], "La": [[8.204, 8.515, 7.769], [1.349, 8.874, 4.318], [6.098, 1.262, 7.675], [3.421, 10.186, 0.831], [3.916, 6.456, 5.706], [1.106, 4.682, 3.684], [6.693, 1.04, 11.221], [7.215, 5.279, 10.579], [6.911, 8.914, 0.202], [9.508, 2.831, 1.306], [0.376, 5.197, 11.542], [9.693, 10.869, 3.69], [1.673, 8.152, 8.216], [9.445, 6.551, 2.556], [2.885, 0.265, 8.944], [9.807, 3.025, 5.09], [3.6, 6.336, 10.654], [5.792, 0.917, 3.227], [0.445, 0.718, 6.566], [1.153, 0.818, 2.948], [3.551, 3.142, 1.222], [3.457, 2.775, 5.39], [1.294, 4.134, 7.939]], "O": [[0.279, 10.915, 4.697], [7.478, 11.147, 3.972], [10.505, 8.024, 4.22], [10.137, 1.722, 3.217], [10.704, 3.058, 7.416], [3.479, 2.938, 7.832], [7.328, 5.917, 3.686], [3.601, 9.552, 9.727], [4.319, 4.538, 3.064], [6.426, 10.499, 9.912], [3.445, 1.76, 3.081], [10.45, 6.915, 0.386], [5.683, 7.293, 10.228], [7.583, 8.195, 2.286], [8.38, 1.377, 8.329], [0.545, 7.405, 6.411], [5.779, 2.024, 5.603], [0.914, 2.487, 4.876], [5.007, 7.438, 3.686], [7.276, 3.176, 3.781], [0.988, 2.559, 1.184], [4.98, 4.5, 10.047], [5.867, 8.607, 7.841], [5.603, 11.026, 1.184], [9.683, 0.737, 5.84], [10.837, 3.162, 10.609], [4.681, 10.956, 7.668], [1.024, 10.503, 8.273], [5.081, 10.72, 4.951], [2.352, 0.488, 11.285], [11.19, 8.714, 9.751], [2.925, 9.066, 6.159], [2.418, 5.328, 1.179], [2.788, 0.49, 6.23], [6.874, 6.142, 7.964], [4.891, 1.675, 9.735], [10.737, 5.298, 4.787], [5.429, 5.742, 1.062], [3.646, 7.896, 0.902], [8.736, 0.645, 0.755], [9.822, 10.476, 8.085], [7.192, 8.536, 5.187], [5.918, 2.675, 1.414], [11.022, 0.091, 10.56], [1.391, 5.969, 9.497], [11.092, 10.977, 1.804], [8.996, 4.809, 8.861], [9.262, 6.677, 6.69], [10.895, 4.72, 2.07], [2.258, 4.776, 5.895], [1.033, 1.728, 8.814], [8.049, 2.961, 10.584], [7.419, 10.822, 6.784], [7.922, 3.923, 6.412], [2.466, 3.284, 10.444], [8.407, 7.642, 10.043], [8.086, 4.784, 1.257], [2.358, 10.307, 2.781], [9.259, 9.56, 0.077], [5.182, 4.615, 5.687], [2.354, 6.705, 3.718], [3.833, 6.694, 8.142]]}}, "structure_relaxed_by_dft": {"cubic_cell_side_angstrom": 11.552, "positions_angstrom": {"Al": [[5.505, 7.036, 8.475], [6.729, 10.203, 5.25], [11.126, 10.407, 9.275], [3.804, 10.59, 6.104], [5.171, 9.771, 8.924], [6.746, 7.593, 3.761], [10.646, 6.872, 5.605], [8.885, 0.103, 7.25], [6.564, 3.664, 5.324], [10.037, 11.08, 0.435], [9.928, 8.141, 10.838], [8.292, 5.37, 7.338], [4.02, 3.193, 9.458]], "Hf": [[3.853, 6.478, 2.324], [6.428, 4.523, 2.408], [0.889, 1.794, 10.856], [9.484, 2.942, 9.109]], "La": [[8.192, 8.514, 7.798], [1.346, 8.866, 4.326], [6.09, 1.277, 7.64], [3.409, 10.173, 0.81], [3.888, 6.472, 5.71], [1.088, 4.662, 3.67], [6.708, 1.028, 11.201], [7.223, 5.291, 10.578], [6.899, 8.918, 0.208], [9.485, 2.838, 1.325], [0.363, 5.22, 11.545], [9.702, 10.854, 3.707], [1.672, 8.165, 8.224], [9.44, 6.543, 2.576], [2.902, 0.278, 8.943], [9.794, 3.014, 5.101], [3.626, 6.314, 10.659], [5.792, 0.895, 3.213], [0.453, 0.721, 6.574], [1.17, 0.805, 2.949], [3.55, 3.135, 1.202], [3.465, 2.789, 5.382], [1.291, 4.157, 7.935]], "O": [[0.291, 10.91, 4.707], [7.486, 11.139, 3.974], [10.52, 8.029, 4.23], [10.141, 1.732, 3.228], [10.711, 3.068, 7.43], [3.484, 2.922, 7.815], [7.298, 5.899, 3.697], [3.601, 9.557, 9.725], [4.321, 4.53, 3.061], [6.439, 10.485, 9.904], [3.459, 1.742, 3.061], [10.462, 6.95, 0.435], [5.692, 7.312, 10.213], [7.568, 8.17, 2.288], [8.365, 1.386, 8.334], [0.56, 7.379, 6.425], [5.783, 2.049, 5.574], [0.936, 2.483, 4.875], [4.996, 7.429, 3.692], [7.29, 3.183, 3.763], [1.01, 2.563, 1.193], [5.009, 4.507, 9.996], [5.855, 8.604, 7.822], [5.598, 11.017, 1.169], [9.687, 0.724, 5.857], [10.85, 3.18, 10.607], [4.692, 10.954, 7.664], [1.022, 10.521, 8.287], [5.086, 10.711, 4.949], [2.35, 0.488, 11.283], [11.211, 8.731, 9.787], [2.924, 9.067, 6.158], [2.413, 5.33, 1.176], [2.796, 0.49, 6.221], [6.878, 6.152, 7.954], [4.903, 1.677, 9.723], [10.714, 5.299, 4.782], [5.399, 5.708, 1.039], [3.663, 7.885, 0.898], [8.732, 0.652, 0.775], [9.812, 10.476, 8.11], [7.206, 8.53, 5.185], [5.921, 2.659, 1.401], [11.015, 0.105, 10.575], [1.387, 5.979, 9.507], [11.076, 10.974, 1.813], [8.977, 4.805, 8.862], [9.278, 6.692, 6.716], [10.878, 4.709, 2.072], [2.251, 4.781, 5.897], [1.036, 1.731, 8.83], [8.057, 2.959, 10.597], [7.419, 10.82, 6.786], [7.919, 3.931, 6.408], [2.494, 3.285, 10.435], [8.428, 7.622, 10.057], [8.077, 4.812, 1.256], [2.335, 10.279, 2.756], [9.243, 9.573, 0.072], [5.191, 4.644, 5.677], [2.33, 6.694, 3.7], [3.821, 6.708, 8.14]]}}, "run_times": ["melt and quench on the learned potential PET-MAD-S 1.6, 6 runs (97 to 102 atoms): 4,684 to 8,498 s each on 4 vCPUs (AMD EPYC, Intel Xeon).", "r²SCAN+rVV10 relaxation in VASP, 6 runs (97 to 102 atoms): 377 to 612 s each on 16 vCPUs (AMD EPYC, Intel Xeon).", "r²SCAN response to a field in VASP, 4 runs (97 to 102 atoms): 1,738 to 3,495 s each on 16 vCPUs (AMD EPYC, Intel Xeon).", "r²SCAN+rVV10 force constants in VASP, 4 runs (97 to 102 atoms): 718 to 1,553 s each on 16 vCPUs (AMD EPYC, Intel Xeon).", "r²SCAN+rVV10 elastic constants in VASP, 6 runs (97 to 102 atoms): 1,511 to 2,624 s each on 16 vCPUs (AMD EPYC, Intel Xeon).", "HSE06 levels in VASP, 4 runs (97 to 102 atoms): 308 to 619 s each on 16 vCPUs (AMD EPYC, Intel Xeon).", "r²SCAN optical spectrum in VASP, 4 runs (97 to 102 atoms): 897 to 1,703 s each on 16 vCPUs (AMD EPYC, Intel Xeon).", "r²SCAN response to a field in VASP (again, by damped steps, as the Born charges had missed their sum rule) (102 atoms): 2,499 s on 16 vCPUs (Intel Xeon)."]}